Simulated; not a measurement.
{"formula": "Tl2Re3S6", "space_group": "C2/c", "property": "band gap under pressure", "method": {"name": "r²SCAN, from cells of slightly less and more volume with the shape and atoms relaxed, at 0 K", "program": "dft", "known_error": "In our tests of r²SCAN on nine mostly stiff crystals without moments, the gap's dE/d ln V was on average 1.0 eV from the measured one and its dE/dP 7 meV per GPa, though a soft crystal's error per GPa can be many times that."}, "notes": ["The slopes leave out spin–orbit coupling, which can change them.", "The remaining notes are on the crystal's structure and ground state.", "The gap in r²SCAN is typically 20 to 30% too narrow, by our tests.", "With spin–orbit coupling a gap in r²SCAN is usually too narrow, so it needn't be nearer the real one than the gap without."], "caution": "The crystal's structure or ground state is in some doubt; see the notes after the results.", "structure": {"cell": {"a": 16.83, "b": 9.721, "c": 11.889, "beta": 90.39}, "sites": [["Tl", "4e", 0, 0.09, 0.25], ["Tl", "4e", 0, 0.7008, 0.25], ["Tl", "8f", 0.1089, 0.2458, 0.4879], ["Re", "8f", 0.158, 0.3484, 0.0215], ["Re", "8f", 0.2073, 0.1726, 0.8709], ["Re", "8f", 0.209, 0.1076, 0.085], ["S", "8f", 0.0342, 0.4732, 0.0718], ["S", "8f", 0.0865, 0.1374, 0.978], ["S", "8f", 0.1471, 0.0788, 0.6969], ["S", "8f", 0.1636, 0.4023, 0.825], ["S", "8f", 0.1675, 0.2817, 0.2159], ["S", "8f", 0.2424, 0.4556, 0.5606]], "relaxed_in": "r²SCAN", "starting_structure": "a calculated one from the Materials Project"}, "values": {"gap_slope_with_pressure_meV_per_GPa": -43.8, "gap_slope_with_log_volume_eV": 1.85, "least_direct_gap_slope_with_log_volume_eV": 1.76, "hydrostatic_bulk_modulus_GPa": 42.3}, "ground_state": {"method": "r²SCAN", "program": "dft", "energy_above_hull_meV_per_atom": 0, "band_gap_eV": 1.45, "band_gap_with_spin_orbit_eV": 1.32, "magnetic_order": "none"}, "notes_on_the_results": {"notes": ["With 2% less and more volume (steps of 0.02 in ln V), and the shape and atoms relaxed, the pressure changes by +0.91 and −0.79 GPa, which is a bulk modulus of 42.3 GPa. Each 1% of volume changes a by 0.34%, b by 0.39% and c by 0.27%, and the angles too.", "The r²SCAN gap changes by −37 meV when squeezed and by +37 meV when stretched, so dE/d ln V is 1.85 eV and dE/dP is −43.8 meV per GPa.", "The least direct gap changes by −37 meV when squeezed and by +33 meV when stretched, so its dE/d ln V is 1.76 eV and its dE/dP is −41.6 meV per GPa.", "The remaining notes are on the crystal's structure and ground state.", "The ground state's band edges weren't searched for again with spin–orbit coupling, so its gap with that may be too wide."]}, "run_times": {"this_property": ["r²SCAN relaxation in a fixed cell, 9 runs (44 atoms, 48 k-points): from 27 s to 2.2 min (both of those: 4 steps) on 16 vCPUs, summing to 11 min.", "r²SCAN single point with band energies, 3 runs (44 atoms, 16 k-points, bands at 23 k-points): 26 to 34 s each on 16 vCPUs (Intel Xeon), summing to 88 s.", "Together these used 3.4 vCPU-hours."]}}